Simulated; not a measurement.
{"formula": "Y3RhTe", "space_group": "P2_1/m", "property": "relaxed structure and formation energy", "method": {"name": "r²SCAN+rVV10", "program": "dft"}, "notes": ["A learned potential took the relaxation's first steps, and DFT finished it. No distortion of lower symmetry was looked for, except any that an order of spins or orbitals brings, so the crystal may be unstable against one.", "The values with spin–orbit coupling rest on a further run, with no atom moved. All the others leave it out.", "The hull is built from a list of measured and predicted phases of these elements, in the same method. Most of those were relaxed by a learned potential and then loosely by DFT, which in a few left the potential's cell as it was.", "In our tests the cohesive energies of 22 transition metals missed by 0.4 eV per atom on average, and a compound carries its elements' errors in proportion.", "The states at the Fermi level are averaged over about 0.1 eV.", "A label such as Y1 counts that element's sites, in the structure's order.", "The formation energy is relative to hcp Y (ferromagnetic in r²SCAN+rVV10, unlike the real metal; the moments lower that metal by about 40 meV per Y atom), fcc Rh and trigonal Te.", "Our list of phases has no other structure of this formula, so none was compared."], "values": {"formation_energy_eV_per_atom": -0.905, "energy_above_hull_meV_per_atom": 126, "cohesive_energy_eV_per_atom": 5.18, "band_gap_eV": 0.0, "states_at_fermi_level_per_eV_per_atom": 0.66, "unenhanced_sommerfeld_coefficient_mJ_per_K2_per_mol_of_atoms": 1.56, "density_g_per_cm3": 5.75, "volume_Å3_per_atom": 28.71, "magnetic_order": "none", "formation_energy_with_spin_orbit_eV_per_atom": -0.901, "band_gap_with_spin_orbit_eV": 0.0, "states_at_fermi_level_with_spin_orbit_per_eV_per_atom": 0.67, "dimensions_of_bonding": 3, "is_polar": false, "nearest_neighbours_Å": {"Y–Rh": 2.8, "Y–Te": 3.09}, "neighbours": {"Y1": "3 Rh (2 at 2.80 and 1 at 3.64 Å, the nearest two 87° apart), 2 Te at 3.22 Å and 10 Y at 3.56 to 3.87 Å", "Y2": "2 Rh at 2.96 Å, 3 Te at 3.09 Å and 6 Y at 3.46 to 3.87 Å", "Y3": "3 Rh (2 at 2.83 and 1 at 3.06 Å), 1 Te at 3.14 Å and 5 Y (2 at 3.42, 1 at 3.46 and 2 at 3.67 Å)", "Rh": "8 Y (7 at 2.80 to 3.06 and 1 at 3.64 Å)", "Te": "6 Y (3 at 3.09, 1 at 3.14 and 2 at 3.22 Å)"}, "shortest_distances_of_other_pairs_Å": {"Rh–Rh": 3.87}, "lowest_mixture_of_other_formulas": [{"formula": "Y7Rh2Te2", "space_group": "Imm2", "share_of_atoms": 0.55, "formation_energy_eV_per_atom": -0.96, "structure_is_by_analogy": true}, {"formula": "Y5Rh2Te2", "space_group": "Pnma", "share_of_atoms": 0.45, "formation_energy_eV_per_atom": -1.116, "structure_is_by_analogy": true}], "energy_above_that_mixture_meV_per_atom": 126}, "structure": {"cell": {"a": 8.533, "b": 3.87, "c": 8.696, "beta": 89.01}, "sites": [["Y", "2e", 0.092, 0.25, 0.145], ["Y", "2e", 0.665, 0.25, 0.1471], ["Y", "2e", 0.8349, 0.25, 0.5051], ["Rh", "2e", 0.109, 0.25, 0.7266], ["Te", "2e", 0.6131, 0.25, 0.7966]], "relaxed_in": "r²SCAN+rVV10", "before_relaxation": {"source": "a calculated one from the Alexandria database", "space_group": "P2_1/m", "cell": {"a": 8.53, "b": 3.903, "c": 8.689, "beta": 91.14}, "sites": [["Y", "2e", 0.098, 0.25, 0.1463], ["Y", "2e", 0.6677, 0.25, 0.1343], ["Y", "2e", 0.8342, 0.25, 0.5012], ["Rh", "2e", 0.1053, 0.25, 0.7308], ["Te", "2e", 0.6023, 0.25, 0.7813]]}}, "notes_on_the_results": {"notes": ["Through its 2 Te, Y1 shares an edge with 1 Y, and corners with 8 Y (Y–Te–Y 70 to 162°). Through its 3 Te, Y2 shares edges with 3 Y, and corners with 9 Y (Y–Te–Y 74 to 162°). Through its 1 Te, Y3 shares corners with 5 Y (Y–Te–Y 70 to 135°). That count leaves out Rh.", "No lower state came from starting with parallel or opposed spins."], "on_the_method": {"known_error": "On compounds with a large volume per atom in our tests, it missed measured formation enthalpies by 0.06 eV per atom and volumes by 1.7% on average. Its competing phases and elements may have used any of our builds. Put on one zero, their energies agreed within 0.13 meV per atom in nine of ten, but about one magnetic run in fifty ended in another state."}}, "run_times": {"relaxation_and_ground_state": ["The learned potential PET-MAD, first guess at the structure, which DFT may not use (10 atoms): 19 s on 4 vCPUs (AMD EPYC).", "r²SCAN+rVV10 single point, 4 runs (10 atoms): from 16 s (108 k-points, light settings) to 37 s (36 k-points, spin-polarised) on 4 vCPUs (Intel Xeon), summing to 96 s.", "r²SCAN+rVV10 single point, 9 runs: from 13 s (10 atoms, 108 k-points, spin-polarised, light settings) to 2.0 min (20 atoms, 56 k-points, spin-polarised, light settings) on 16 vCPUs, summing to 5.2 min.", "r²SCAN+rVV10 relaxation (10 atoms, 150 k-points, 8 steps): 49 s on 16 vCPUs (Intel Xeon).", "r²SCAN+rVV10 single point with band energies (10 atoms, 160 k-points, bands at 228 k-points): 19 s on 16 vCPUs (Intel Xeon).", "r²SCAN+rVV10 single point with density of states (10 atoms, 72 k-points, 576-point k-mesh for the density of states): 28 s on 16 vCPUs (Intel Xeon).", "r²SCAN+rVV10+SOC single point with density of states (10 atoms, 72 k-points, 576-point k-mesh for the density of states): 39 s on 16 vCPUs (Intel Xeon).", "Together these used 2.1 vCPU-hours."]}}